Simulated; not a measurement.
{"formula": "La3Hf2N6", "space_group": "I4/mmm", "property": "relaxed structure and formation energy", "method": {"name": "r²SCAN", "program": "dft", "known_error": "On compounds other than oxides and halides in our tests, it missed measured formation enthalpies by 0.06 eV per atom and volumes by 1.6% on average. Its competing phases and elements may have used any of our builds. Put on one zero, their energies agreed within 0.13 meV per atom in nine of ten, but about one magnetic run in fifty ended in another state."}, "notes": ["A learned potential took the relaxation's first steps, and DFT finished it. No distortion of lower symmetry was looked for, except any that an order of spins or orbitals brings, so the crystal may be unstable against one.", "The values with spin–orbit coupling rest on a further run, with no atom moved and the spins started along c. All the others leave it out.", "The hull is built from a list of measured and predicted phases of these elements, in the same method. Most of those were relaxed by a learned potential and then loosely by DFT, which in a few left the potential's cell as it was.", "In our tests the cohesive energies of 22 transition metals missed by 0.4 eV per atom on average, and a compound carries its elements' errors in proportion.", "The states at the Fermi level are averaged over about 0.1 eV.", "A label such as La1 counts that element's sites, in the structure's order.", "The formation energy is relative to double hcp La, hcp Hf and N₂ molecules.", "Our list of phases has no other structure of this formula, so none was compared."], "caution": "Some of these results are doubtful; see the notes after them.", "values": {"formation_energy_eV_per_atom": -1.603, "energy_above_hull_meV_per_atom": 81, "cohesive_energy_eV_per_atom": 6.44, "band_gap_eV": 0.0, "states_at_fermi_level_per_eV_per_atom": 0.24, "unenhanced_sommerfeld_coefficient_mJ_per_K2_per_mol_of_atoms": 0.57, "density_g_per_cm3": 8.09, "volume_Å3_per_atom": 16.01, "magnetic_order": "ferromagnetic", "kind_of_order_is_decided_in_this_method": false, "net_moment_μB_per_formula_unit": 0.99, "formation_energy_with_spin_orbit_eV_per_atom": -1.605, "band_gap_with_spin_orbit_eV": 0.0, "states_at_fermi_level_with_spin_orbit_per_eV_per_atom": 0.24, "dimensions_of_bonding": 3, "is_polar": false, "nearest_neighbours_Å": {"Hf–N": 2.04, "La–N": 2.35}, "neighbours": {"La1": "8 N at 2.65 Å, 8 Hf at 3.60 Å and 2 La at 3.82 Å [LaN₈ cube]", "La2": "9 N (1 at 2.35, 4 at 2.94 and 4 at 2.99 Å), 4 Hf at 3.39 Å and 5 La (1 at 3.82 and 4 at 3.96 Å)", "Hf": "5 N (1 at 2.04 and 4 at 2.11 Å) and 8 La (4 at 3.39 and 4 at 3.60 Å)", "N1": "1 Hf at 2.04 Å and 5 La (1 at 2.35 and 4 at 2.94 Å)", "N2": "2 Hf at 2.11 Å (156° apart) and 4 La (2 at 2.65 and 2 at 2.99 Å)"}, "lowest_mixture_of_other_formulas": [{"formula": "LaHf3N5", "space_group": "Cmcm", "share_of_atoms": 0.545, "formation_energy_eV_per_atom": -1.892, "structure_is_from": "our own calculations"}, {"formula": "LaN", "space_group": "I4mm", "share_of_atoms": 0.364, "formation_energy_eV_per_atom": -1.531, "structure_is_from": "our own calculations"}, {"formula": "LaN2", "space_group": "C2/c", "share_of_atoms": 0.091, "formation_energy_eV_per_atom": -1.047, "structure_is_from": "OQMD"}], "energy_above_that_mixture_meV_per_atom": 81}, "structure": {"cell": {"a": 4.13, "c": 20.652}, "sites": [["La", "2a", 0, 0, 0], ["La", "4e", 0, 0, 0.1852], ["Hf", "4e", 0, 0, 0.3979], ["N", "4e", 0, 0, 0.2992], ["N", "8g", 0, 0.5, 0.0807]], "relaxed_in": "r²SCAN", "before_relaxation": {"source": "a calculated one from the Alexandria database", "space_group": "I4/mmm", "cell": {"a": 4.137, "c": 20.739}, "sites": [["La", "2a", 0, 0, 0], ["La", "4e", 0, 0, 0.1855], ["Hf", "4e", 0, 0, 0.3978], ["N", "4e", 0, 0, 0.2988], ["N", "8g", 0, 0.5, 0.0806]]}}, "notes_on_the_results": {"notes": ["Through its 8 N, La1 shares faces with 2 La, edges with 4 La and 8 Hf, and corners with 8 La. Through its 9 N, La2 shares faces with 5 La and 4 Hf, edges with 4 La, and corners with 8 La and 1 Hf. Through its 5 N, Hf shares faces with 4 La, edges with 4 La, and corners with 1 La and 4 Hf (Hf–N–Hf 156°).", "The LaN in the mixture lies 12 meV per atom below a measured form, which is in space group Fm-3m (COD 1537959).", "The magnetic order is undecided, since the lowest states are too close to rank with confidence. DFT often gives a metal weak moments that the real one lacks, so this one's may not be real.", "Its electrons could fill whole bands, but these overlap the next by at least 1.02 eV."]}, "run_times": {"relaxation_and_ground_state": ["The learned potential PET-MAD, first guess at the structure, which DFT may not use (11 atoms): 10 s on 4 vCPUs (Intel Xeon).", "r²SCAN single point, 8 runs (11 atoms): from 12 s (243 k-points, light settings) to 71 s (243 k-points, spin-polarised, light settings) on 4 vCPUs (Intel Xeon), summing to 4.1 min.", "r²SCAN single point, 10 runs (spin-polarised): from 7 s (22 atoms, 100 k-points, light settings) to 91 s (22 atoms, 288 k-points) on 16 vCPUs, summing to 4.3 min.", "r²SCAN relaxation (11 atoms, 243 k-points, spin-polarised, 7 steps): 8 s on 16 vCPUs (AMD EPYC).", "r²SCAN single point with band energies, 2 runs (11 atoms, 576 k-points, spin-polarised): 6 s (bands at 8 k-points) and 10 s (bands at 119 k-points) on 16 vCPUs (AMD EPYC).", "r²SCAN single point with density of states (11 atoms, 147 k-points, 1,176-point k-mesh for the density of states, spin-polarised): 18 s on 16 vCPUs (Intel Xeon).", "r²SCAN+SOC single point with density of states (11 atoms, 147 k-points, 1,176-point k-mesh for the density of states): 53 s on 16 vCPUs (Intel Xeon).", "Together these used 1.8 vCPU-hours."]}}